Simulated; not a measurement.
{"property": "charge levels of a point defect", "host": "rutile SnO₂", "formula": "SnO2", "space_group": "P4_2/mnm", "defect": "a vacancy of Sn", "symbol": "v_Sn", "method": "The defects' values and the gaps are calculated by DFT, and not measured. The main ones are the hybrid HSE06's, with PBE0's and r²SCAN's beside them where those were obtained. The program is the DFT code (and for some runs version 0.2.0), a plane-wave PAW code, at 420 eV, with one mean-value k-point in each supercell. In every functional the cell is held at r²SCAN's lattice, and the host's sites and the distances between them are r²SCAN's. At each charge r²SCAN relaxed many starts in the small cell (sites, bonds made or broken, spins and random moves), and the best of those in the main cell. HSE06 then relaxed the best few at the charges that might be stable, with further starts where a carrier might settle on one atom. PBE0, whose gap is wider, relaxed HSE06's lowest states again. Charged cells have Kumagai and Oba's correction (Phys. Rev. B 89, 195205), by our own code, with the static permittivity. Band edges are the perfect crystal's in the same functional, a hybrid's from a coarse mesh plus r²SCAN's change to a fine one, and they aren't shifted to the measured gap. As a check of the size, r²SCAN's lowest structures were relaxed again in the large cell. There is no spin–orbit coupling, dispersion term or vibrational energy. Each run's spin is collinear and fixed. Open shells with no net spin were tried only on dangling bonds in a covalent crystal, or where some moments had turned over by themselves. Holes on separate anions were mostly tried only with parallel spins, so their net spin is undecided.", "known_error": "Against 60 measured levels of pairs, most of them in Si and none a deep one in an oxide, this method's HSE06 missed by 0.09 eV on average and by at most 0.42, so close levels or spins may be in the wrong order, and 14 of the 60 came out metastable or at or beyond a band's edge. Against 18 measured binding energies HSE06 missed by 0.21 eV on average and by at most 0.74, nearly always binding too strongly. Other functionals' values weren't checked against measurements. Levels in wide-gap oxides and nitrides are probably less sure, since they move with the share of exact exchange. The large cell moved about 95% of r²SCAN's levels and bindings by 0.09 eV or less, though it tends to move a layered host's further. Searching 61 defects again, with three times the random moves, found a lower state in HSE06 for 5 of them, by 0.2 to 0.5 eV, and at 7 of 183 stable charges.", "definitions": "Each charge has the lowest sites, shape and spin that were found for it, so a level may join states on unlike sites. Levels are thermodynamic. Stable charges, structures and unlabelled values are HSE06's. A level at or just beyond an edge is of a localised state, and may lie inside the real gap, above all where HSE06's is too narrow. Another functional's values are for the same charges, from its own valence band, and may lie outside its own gap. They're left out where no such state was obtained in it, or its lowest isn't counted. A state isn't counted if a carrier has over 30% of its weight spread on the far half of the atoms, so shallow, hydrogen-like levels are missing, and such a donor or acceptor shows as charged across the gap. Nor is one in which the host breaks down at an extreme charge, by joining its anions with more holes than the parts bring or by further atoms leaving their sites, though most that have a milder charge's shape do count, as do most pairs with v_O at +2. Such states weren't searched in full. A state's energy is its cell's less the perfect cell's, with its electrons exchanged at the valence band's top and no reservoir for its atoms. Its nearest atoms are in Å from its middle. An atom's moment is the spin in its share of the cell, which can be a neighbour's dangling bond's. A small v is a vacancy.", "notes_with_values_in_HSE06_unless_they_name_another_method": ["Some of these results are doubtful; see the notes after them."], "band_gap_eV": {"HSE06": 2.84, "PBE0": 3.55, "r2SCAN": 1.77}, "stable_charges_in_HSE06": [0, -1, -3, -4], "charge_transition_levels": [{"transition": "(0/-1)", "above_valence_band_eV": {"HSE06": 1.92, "PBE0": 2.31, "r2SCAN": 1.1, "r2SCAN_in_the_large_cell": 1.05}, "below_conduction_band_in_HSE06_eV": 0.92}, {"transition": "(-1/-3)", "above_valence_band_eV": {"HSE06": 2.26, "PBE0": 2.65, "r2SCAN": 1.24, "r2SCAN_in_the_large_cell": 1.24}, "below_conduction_band_in_HSE06_eV": 0.58}, {"transition": "(-3/-4)", "above_valence_band_eV": {"HSE06": 2.45, "PBE0": 2.85, "r2SCAN": 1.67, "r2SCAN_in_the_large_cell": 1.66}, "below_conduction_band_in_HSE06_eV": 0.39}], "levels_of_metastable_charges_between": [{"transition": "(-1/-2)", "above_valence_band_eV": {"HSE06": 2.32, "PBE0": 2.7, "r2SCAN": 1.22, "r2SCAN_in_the_large_cell": 1.21}, "below_conduction_band_in_HSE06_eV": 0.52}, {"transition": "(-2/-3)", "above_valence_band_eV": {"HSE06": 2.21, "PBE0": 2.6, "r2SCAN": 1.27, "r2SCAN_in_the_large_cell": 1.27}, "below_conduction_band_in_HSE06_eV": 0.63}], "states": [{"method": "HSE06", "charge": 0, "stable_for_fermi_levels_eV": [0.0, 1.92], "net_spin_μB": 0, "structure": "One O lies 0.99 Å from a 6-fold site of Sn, with 2 O at 1.39 to 1.46 Å. A 3-fold site of O is empty, 2.84 Å from the O.", "energy_eV": {"HSE06": 6040.531}, "of_which_Kumagai_Oba_correction_eV": 0, "nearest_atoms": ["O 0.92 -0.47 -0.97", "O 1.24 -1.02 -2.21", "O 1.50 0.85 -0.80", "Sn -2.54 2.09 0.94", "Sn 0.15 -0.65 2.72", "O 0.95 -1.46 1.20", "O -1.02 0.56 -2.35", "O -1.41 2.77 2.49", "O -3.22 0.96 2.50", "O 1.38 1.01 2.54", "O -1.51 -1.95 -0.61", "O 3.37 -1.94 -0.60", "O -1.45 2.83 -0.59", "O -3.29 1.01 -0.58"], "next_state_found": {"method": "HSE06", "higher_by_eV": {"HSE06": 0.05}, "net_spin_μB": 2, "structure": "One O lies between the sites, with 1 O at 1.24 Å. A 3-fold site of O is empty, 1.82 Å from the O. A 6-fold site of Sn is empty, 1.02 Å from the O. The two empty sites are 2.07 Å apart. Its largest moments, in μB, are 1.03 on O, 0.47 on O and 0.41 on O."}}, {"method": "HSE06", "charge": -1, "stable_for_fermi_levels_eV": [1.92, 2.26], "net_spin_μB": 1, "structure": "One O lies between the sites, with 1 O at 1.29 Å and 1 Sn at 2.39 Å. A 3-fold site of O is empty, 1.33 Å from the O. A 6-fold site of Sn is empty, 1.73 Å from the O. The two empty sites are 2.06 Å apart. Its largest moments, in μB, are 0.60 on O and 0.35 on O.", "energy_eV": {"HSE06": 6042.455}, "of_which_Kumagai_Oba_correction_eV": 0.439, "nearest_atoms": ["O -0.52 0.24 0.51", "O -0.18 1.20 1.30", "O 2.48 2.14 -0.24", "Sn -1.39 -1.76 1.48", "O 1.87 -0.45 -1.95", "O -0.06 1.55 -1.98", "O 1.94 -0.40 1.49", "Sn -1.46 -1.84 -2.00", "O -2.16 -2.53 -0.24", "O -2.87 -0.34 1.38", "O -2.40 2.11 -0.26", "O -0.47 -0.86 3.04", "O 0.08 -3.15 1.35", "O -2.80 -0.31 -1.84", "O 0.06 -3.18 -1.85"], "next_state_found": {"method": "HSE06", "higher_by_eV": {"HSE06": 0.22}, "net_spin_μB": 1, "structure": "One O lies between the sites, with 1 O at 1.30 Å. A 3-fold site of O is empty, 1.54 Å from the O. A 6-fold site of Sn is empty, 1.21 Å from the O. The two empty sites are 2.07 Å apart. Its largest moments, in μB, are 0.71 on O and 0.25 on O."}}, {"method": "HSE06", "charge": -2, "stable_for_fermi_levels_eV": null, "net_spin_μB": 2, "structure": "A 6-fold site of Sn is empty. Its largest moments, in μB, are 0.92 on O and 0.92 on O.", "energy_eV": {"HSE06": 6044.773}, "of_which_Kumagai_Oba_correction_eV": 1.215}, {"method": "HSE06", "charge": -3, "stable_for_fermi_levels_eV": [2.26, 2.45], "net_spin_μB": 1, "structure": "A 6-fold site of Sn is empty. Its largest moments, in μB, are 0.91 on O.", "energy_eV": {"HSE06": 6046.981}, "of_which_Kumagai_Oba_correction_eV": 2.3, "nearest_atoms": ["O -1.55 -1.47 0.03", "O 1.51 1.52 0.01", "O 0.97 -0.99 1.74", "O -0.99 1.01 -1.73", "O 0.98 -1.00 -1.74", "O -0.84 1.16 1.80"], "next_state_found": {"method": "HSE06", "higher_by_eV": {"HSE06": 0.18}, "net_spin_μB": 1, "structure": "A 6-fold site of Sn is empty. Its largest moments, in μB, are 0.92 on O."}}, {"method": "HSE06", "charge": -4, "stable_for_fermi_levels_eV": [2.45, 2.84], "net_spin_μB": 0, "structure": "A 6-fold site of Sn is empty.", "energy_eV": {"HSE06": 6049.434}, "of_which_Kumagai_Oba_correction_eV": 3.69, "nearest_atoms": ["O 1.52 1.51 0.00", "O -1.52 -1.51 0.00", "O 0.98 -1.00 -1.76", "O -0.99 1.00 -1.76", "O -0.99 1.00 1.76", "O 0.99 -1.00 1.76"]}], "search": {"charges_tried": [-6, -5, -4, -3, -2, -1, 0, 1, 2], "r2SCAN_relaxations_in_the_small_cell": 475, "r2SCAN_relaxations_in_the_main_cell": 39, "HSE06_relaxations": 46}, "host_crystal": {"lattice": "relaxed in r²SCAN", "primitive_cell_Å": ["0.0000 0.0000 3.2003", "4.7600 0.0000 0.0000", "0.0000 4.7600 0.0000"], "atoms_Å": ["Sn 0.0000 0.0000 0.0000", "Sn 2.3800 2.3800 1.6002", "O 1.4560 1.4560 0.0000", "O 3.3040 3.3040 0.0000", "O 0.9240 3.8361 1.6002", "O 3.8361 0.9240 1.6002"], "static_permittivity_in_r2SCAN_xx_yy_zz": [11.9, 11.9, 9.6], "supercells": {"small": {"atoms": 72, "nearest_image_Å": 9.6}, "main": {"atoms": 120, "nearest_image_Å": 12.4, "matrix": [[-2, 2, -1], [2, -1, -2], [-2, -2, 1]], "k_point": [0.188, -0.23, 0.25]}, "large": {"atoms": 288, "nearest_image_Å": 16.5}}}, "notes_on_the_results": {"notes_with_values_in_HSE06_unless_they_name_another_method": ["v_Sn(0) is metastable: in r²SCAN the same atoms are 0.17 eV lower as another defect, which isn't counted and wasn't itself searched. There: One O lies 0.90 Å from a 6-fold site of Sn, with 2 O at 1.40 to 1.51 Å. A 3-fold site of O is empty, 2.01 Å from the O.", "v_Sn(0) has another spin within 0.1 eV, so its spin is undecided.", "v_Sn(0) has more of the host's atoms off their sites than at -4, so its further carriers may be held by the rearranged host as much as by the defect.", "v_Sn(-1) has more of the host's atoms off their sites than at -4, so its further carriers may be held by the rearranged host as much as by the defect.", "v_Sn(-4) has a charge correction of 3.7 eV, so its energy is less sure.", "In r²SCAN, at some Fermi levels, the atoms of v_Sn are lower as another defect of charge +1, which isn't counted. There: One O lies 0.80 Å from a 6-fold site of Sn, with 2 O at 1.38 to 1.40 Å. A 3-fold site of O is empty, 2.23 Å from the O. Its largest moments, in μB, are 0.35 on O, 0.34 on O and 0.16 on O.", "v_Sn(+1) has a state in which atoms of the host have joined or left their sites to take the further holes, which isn't counted. It would lie under the less positive charges for a Fermi level below 1.63 eV.", "v_Sn(+2) has a state in which atoms of the host have joined or left their sites to take the further holes, which isn't counted. It would lie under the less positive charges for a Fermi level below 1.31 eV."]}, "run_times": ["search of many r²SCAN relaxations, four at a time, in the small cell, 9 runs (71 atoms): 304 to 2,942 s each on 16 vCPUs (AMD EPYC).", "r²SCAN relaxation, in the main cell, 40 runs: 39 to 299 s each on 8 vCPUs (AMD EPYC).", "HSE06 band edges, in the primitive cell (6 atoms): 9 s on 32 vCPUs (AMD EPYC).", "r²SCAN band edges, in the primitive cell, 2 runs (6 atoms): 8 s each on 32 vCPUs (AMD EPYC).", "HSE06 relaxation, in the main cell, 47 runs: 5 to 34 s each on one H100.", "r²SCAN relaxation, in the large cell, 6 runs: 4 to 12 s each on one H100.", "PBE0 relaxation, in the main cell, 6 runs: 5 to 8 s each on one H100.", "PBE0 band edges, in the primitive cell (6 atoms): 8 s on 32 vCPUs (AMD EPYC)."]}